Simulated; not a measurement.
{"formula": "Ga2AmSe4", "space_group": "Cccm", "property": "refractive index and optical absorption", "method": {"name": "r²SCAN+rVV10 by independent particles, moved to HSE06's gap, without excitons, local fields, phonons or spin–orbit coupling", "program": "dft"}, "notes": ["Coordinates of k are in the reciprocal axes of the conventional cell.", "The remaining notes are on the crystal's structure and ground state.", "Nearly all the compounds of Am from which the hull is built are copies of like elements' compounds, so a missing competing phase is likelier than usual.", "A partly filled 5f shell has several states in r²SCAN, and a calculation can end in one that is up to 0.1 eV per atom above the lowest, with another gap and another ranking of the magnetic orders. In our tests against measurement, r²SCAN bound trivalent americium too weakly, by about 0.8 eV for each Am atom, and tetravalent by 0.4. So it can make americium divalent where it really isn't.", "The ground state's moments on americium are the spins alone, without the orbital moments that spin–orbit coupling brings. In trivalent americium, the usual kind, the orbital moment cancels the spin, so americium may really have no moment.", "r²SCAN puts the filled 5f levels of americium too high and the empty ones too low, so the real gap may be much wider than r²SCAN's.", "With spin–orbit coupling a gap in r²SCAN+rVV10 is usually too narrow, so it needn't be nearer the real one than the gap without.", "r²SCAN+rVV10 can choose the wrong magnetic order, or give one to a crystal that really has none."], "caution": "Some of these results are doubtful; see the notes after them.", "structure": {"cell": {"a": 6.28, "b": 10.639, "c": 10.712}, "sites": [["Ga", "8l", 0.0015, 0.262, 0], ["Am", "4a", 0, 0, 0.25], ["Se", "8k", 0.25, 0.25, 0.1728], ["Se", "8l", 0.2331, 0.9226, 0]], "relaxed_in": "r²SCAN+rVV10", "starting_structure": "a guess, made by putting other elements into another crystal's structure, with its cell estimated from like compounds, by learned potentials and a fit to DFT's volumes"}, "values": {"refractive_index_at_589_nm": null, "onset_of_direct_absorption_at_1_per_μm_eV": null}, "ground_state": {"method": "r²SCAN+rVV10", "program": "dft", "energy_above_hull_meV_per_atom": 17, "magnetic_order": "antiferromagnetic", "kind_of_order_is_decided_in_this_method": false}, "notes_on_the_results": {"notes": ["The unshifted direct gap is under 0.15 eV. The dipoles grow as one over that gap, and a shift doesn't shrink them, so the absorption near the edge can be far too high. So none of the figures in these notes is given as a value.", "Optical spectrum by independent particles, in the DFT code with r²SCAN+rVV10, without excitons, local fields, phonons or spin–orbit coupling. Every transition is moved up by 1.10 eV, which makes the least direct gap 1.24 eV, as in HSE06. The band gap in HSE06 is 1.22 eV, and without phonons nothing is absorbed between the two.", "The transition across r²SCAN+rVV10's least direct gap, at the zone-boundary point k = (0, 1, 0), is forbidden or nearly so: its Kane energy 2|p|²/m is under 0.01 eV. No transition at that point up to 3.0 eV higher has a mean Kane energy of 1 eV.", "Averaged over polarisations, absorption reaches 1 per μm (10⁴ cm⁻¹) at 1.40 eV, which is 0.18 eV above the band gap of 1.22 eV, and 10 per μm at 1.94 eV. At 589 nm (2.10 eV) it is 15 per μm.", "The polarisations' onsets lie close together: their spread, from where one reaches 1 per μm to where all do, is 0.05 eV.", "Up to 8 eV, the mean ε₂, smoothed by 0.1 eV, has peaks of 3.5 at 2.1 eV and 11 at 7.1 eV.", "With the ions held, the mean permittivity is 7.20 in the static limit, for a long-wave index of 2.68 and a birefringence of 0.187. At 589 nm the mean refractive index is 2.75 (2.79 along a, 2.71 along b and 2.75 along c), with a birefringence of 0.082. That photon's energy lies above the direct gap, so the index there is the real part of a complex one, and can change fast with the wavelength. The mean index doesn't rise from 656 nm to 486, where it is 3.14 and 2.60, so it has no Abbe number.", "Sunlight (AM1.5G) offers 39.2 mA/cm² above the band gap of 1.22 eV, of which a film 500 nm thick on a mirror, with no reflection at its front, absorbs 31.7. With only the radiative loss of a perfect absorber with that gap, the film's efficiency would be 26.8%.", "The shift exceeds the gap that it corrects, so the strength of the absorption near the edge is uncertain. In a magnet one shift for all transitions is crude, and those within an ion's own shell, which colour many such crystals, are missing. With Am, spin–orbit coupling could lower the edge by anything from almost nothing to about 1.2 eV, and no value from this spectrum is corrected for that. If p, d or f levels of Am form a band edge, spin–orbit coupling mixes them, which can brighten a weak or forbidden transition, though not one that parity forbids. r²SCAN+rVV10 misplaces the f levels of Am, so the transitions from or to them are unreliable.", "The remaining notes are on the crystal's structure and ground state.", "One compound that might be among its lowest competing phases, Ga₅Am₉Se₂₁ (structure by analogy, space group R3, with 70 atoms in its primitive cell), went uncalculated, so the energy above the hull may be too low.", "Another structure of this formula, one built by analogy with a form of EuGa₂Se₄, in space group Fddd, lies 8 meV per atom below the crystal.", "The magnetic order is undecided, since the lowest states are too close to rank with confidence."], "on_the_method": {"known_error": "Our tests don't cover a spectrum that fails its checks."}}, "run_times": {"this_property": ["HSE06 single point with band energies (14 atoms, 24 k-points, bands at 5 k-points, spin-polarised): 8.6 min on 16 vCPUs (Intel Xeon).", "PBEsol+U single point (14 atoms, 12 k-points, spin-polarised): 31 s on 4 vCPUs (Intel Xeon).", "HSE06 single point (14 atoms, 24 k-points, spin-polarised): 4.5 min on 16 vCPUs (Intel Xeon).", "r²SCAN+rVV10 single point with independent-particle optics, 2 runs (14 atoms, 108 k-points, spin-polarised): 1.7 min (1 k-point for the optics, 42 empty bands) and 19 min (89 empty bands, k·p interpolation between the k-points) on 16 vCPUs (Intel Xeon).", "Together these used 8.9 vCPU-hours."]}}